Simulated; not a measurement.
{"material": "amorphous Ga₀.₈Mg₀.₂O₁.₄ on GaN", "family": "amorphous insulators on GaN and silicon carbide", "design": {"channel": "GaN", "host": "Ga", "guest": "Mg", "share": 0.2, "nitrogen": 0}, "what": "one periodic stack of amorphous Ga₀.₈Mg₀.₂O₁.₄ and GaN(0001), with two interfaces", "formula": "Ga164Mg11H18N120O86", "method": "Quenched from the melt with the learned potential PET-MAD, and partly relaxed in r²SCAN with the channel's inner planes held. The barriers use this stack's line-up, HSE06 edges for the channel, and dielectric-dependent PBE0 edges for the vibrating glass. The channel is two mirrored halves, whose backs are capped with hydrogen and face each other across a gap.", "check_against_measurements": {"summary": "Barriers for holes were compared with 18 photoemission values from three groups, mostly of simple oxides on GaN. A change of insulator within one group's values was 0.63 eV off, against 1.03 eV for predicting no change, but among the metal oxides alone it was hardly better than predicting no change. Barriers for electrons failed the same check (1.6 eV off, no better than no change), and oxynitrides, the interface's own dipole and the other properties are unchecked.", "properties": {"barrier for holes": {"bar": "missed, with an error in a change of 0.63 eV, where 0.5 was allowed and predicting no change gives 1.03", "least_change_taken_as_resolved": "0.65 eV"}}, "failed": {"barrier for electrons": "an error in a change of 1.63 eV, against a bar of 0.50 and 1.60 for predicting no change"}}, "known_limit": "Against 12 measured cases on GaN and SiC, ten of this method's conduction edges were within about 0.8 eV, as often high as low. MgO's was about 3 eV too low, and that of an oxide of Al and Ti 1.5 eV too high. So a change in the barrier for electrons between insulators was no better than predicting none.", "caveats": ["By our own rule, a cell is partly crystallised if its cations' strongest Bragg peak is over half a perfect crystal's. Glassy ones have 0.15 to 0.4 of it, and some lie between.", "The hybrid's gaps of these glasses can miss those of real films by about 2 eV either way. Silica's is 9.9 eV against a measured 8.9 (Afanas'ev and Stesmans, 2000), and MgO's barriers on GaN are 2.3 eV for holes and 0.1 for electrons, against a measured 1.2 and 2.8 (Supardan and colleagues, 2019)."], "against_photoemission": "This very pair wasn't compared. In the check's Ga₂O₃ on GaN, the insulator's conduction edge over the channel's valence edge is 0.38 eV below one group's measured value, and the barrier for holes is within 0.1 eV of one group's measured value. This design may miss by another amount.", "quench_ps": 13.8, "partly_crystallised": false, "strongest_bragg_peak_of_the_cations": 0.229, "barriers_ev": {"electrons": 0.641, "holes": 1.108}, "r2scan_gap_at_one_k_point_ev": 2.372, "largest_force_left_ev_angstrom": 0.125, "structure_from_learned_potential": {"lattice_angstrom": [[9.567, 5.524, 0.0], [-9.567, 5.524, 0.0], [0.0, 0.0, 46.244]], "sites_fractional": [["Ga", 0.0042, 0.5025, 0.6065], ["Ga", 0.1667, 0.8345, 0.6066], ["Ga", 0.0034, 0.0032, 0.606], ["Ga", 0.1713, 0.3429, 0.6067], ["Ga", 0.3364, 0.6726, 0.6048], ["Ga", 0.3375, 0.1686, 0.6053], ["Ga", 0.502, 0.502, 0.6065], ["Ga", 0.6706, 0.8361, 0.6063], ["Ga", 0.5027, 0.0041, 0.6059], ["Ga", 0.6692, 0.3339, 0.6065], ["Ga", 0.8327, 0.6684, 0.6072], ["Ga", 0.8409, 0.1722, 0.6085], ["N", 0.1683, 0.67, 0.5923], ["N", 0.3346, 0.0004, 0.5924], ["N", 0.171, 0.173, 0.5936], ["N", 0.3379, 0.5054, 0.5926], ["N", 0.5045, 0.8386, 0.5926], ["N", 0.5034, 0.3347, 0.5925], ["N", 0.6671, 0.6683, 0.5926], ["N", 0.8374, 0.0046, 0.5934], ["N", 0.6723, 0.1689, 0.5934], ["N", 0.8351, 0.5014, 0.5934], ["N", 0.9994, 0.8351, 0.5926], ["N", 0.0042, 0.337, 0.5923], ["Ga", 0.1664, 0.667, 0.5503], ["Ga", 0.3333, 0.9995, 0.5503], ["Ga", 0.1671, 0.1677, 0.5508], ["Ga", 0.3339, 0.5004, 0.5504], ["Ga", 0.5009, 0.8342, 0.5504], ["Ga", 0.5008, 0.3336, 0.5504], ["Ga", 0.6668, 0.6668, 0.5506], ["Ga", 0.8339, 0.001, 0.5509], ["Ga", 0.668, 0.1671, 0.5509], ["Ga", 0.8337, 0.5003, 0.5509], ["Ga", 0.9996, 0.8332, 0.5506], ["Ga", 0.0003, 0.3336, 0.5506], ["N", 0.0, 0.5, 0.5367], ["N", 0.1667, 0.8333, 0.5367], ["N", 0.0, 0.0, 0.5367], ["N", 0.1667, 0.3333, 0.5367], ["N", 0.3333, 0.6667, 0.5367], ["N", 0.3333, 0.1667, 0.5367], ["N", 0.5, 0.5, 0.5367], ["N", 0.6667, 0.8333, 0.5367], ["N", 0.5, 0.0, 0.5367], ["N", 0.6667, 0.3333, 0.5367], ["N", 0.8333, 0.6667, 0.5367], ["N", 0.8333, 0.1667, 0.5367], ["Ga", 0.0, 0.5, 0.4944], ["Ga", 0.1667, 0.8333, 0.4944], ["Ga", 0.0, 0.0, 0.4944], ["Ga", 0.1667, 0.3333, 0.4944], ["Ga", 0.3333, 0.6667, 0.4944], ["Ga", 0.3333, 0.1667, 0.4944], ["Ga", 0.5, 0.5, 0.4944], ["Ga", 0.6667, 0.8333, 0.4944], ["Ga", 0.5, 0.0, 0.4944], ["Ga", 0.6667, 0.3333, 0.4944], ["Ga", 0.8333, 0.6667, 0.4944], ["Ga", 0.8333, 0.1667, 0.4944], ["N", 0.1667, 0.6667, 0.4806], ["N", 0.3333, 1.0, 0.4806], ["N", 0.1667, 0.1667, 0.4806], ["N", 0.3333, 0.5, 0.4806], ["N", 0.5, 0.8333, 0.4806], ["N", 0.5, 0.3333, 0.4806], ["N", 0.6667, 0.6667, 0.4806], ["N", 0.8333, 1.0, 0.4806], ["N", 0.6667, 0.1667, 0.4806], ["N", 0.8333, 0.5, 0.4806], ["N", 0.0, 0.8333, 0.4806], ["N", 1.0, 0.3333, 0.4806], ["Ga", 0.1667, 0.6667, 0.4382], ["Ga", 0.3333, 1.0, 0.4382], ["Ga", 0.1667, 0.1667, 0.4382], ["Ga", 0.3333, 0.5, 0.4382], ["Ga", 0.5, 0.8333, 0.4382], ["Ga", 0.5, 0.3333, 0.4382], ["Ga", 0.6667, 0.6667, 0.4382], ["Ga", 0.8333, 1.0, 0.4382], ["Ga", 0.6667, 0.1667, 0.4382], ["Ga", 0.8333, 0.5, 0.4382], ["Ga", 0.0, 0.8333, 0.4382], ["Ga", 1.0, 0.3333, 0.4382], ["N", 0.0, 0.5, 0.4244], ["N", 0.1667, 0.8333, 0.4244], ["N", 0.0, 0.0, 0.4244], ["N", 0.1667, 0.3333, 0.4244], ["N", 0.3333, 0.6667, 0.4244], ["N", 0.3333, 0.1667, 0.4244], ["N", 0.5, 0.5, 0.4244], ["N", 0.6667, 0.8333, 0.4244], ["N", 0.5, 0.0, 0.4244], ["N", 0.6667, 0.3333, 0.4244], ["N", 0.8333, 0.6667, 0.4244], ["N", 0.8333, 0.1667, 0.4244], ["Ga", 0.0, 0.5, 0.3821], ["Ga", 0.1667, 0.8333, 0.3821], ["Ga", 0.0, 0.0, 0.3821], ["Ga", 0.1667, 0.3333, 0.3821], ["Ga", 0.3333, 0.6667, 0.3821], ["Ga", 0.3333, 0.1667, 0.3821], ["Ga", 0.5, 0.5, 0.3821], ["Ga", 0.6667, 0.8333, 0.3821], ["Ga", 0.5, 0.0, 0.3821], ["Ga", 0.6667, 0.3333, 0.3821], ["Ga", 0.8333, 0.6667, 0.3821], ["Ga", 0.8333, 0.1667, 0.3821], ["N", 0.1667, 0.6667, 0.3682], ["N", 0.3333, 1.0, 0.3682], ["N", 0.1667, 0.1667, 0.3682], ["N", 0.3333, 0.5, 0.3682], ["N", 0.5, 0.8333, 0.3682], ["N", 0.5, 0.3333, 0.3682], ["N", 0.6667, 0.6667, 0.3682], ["N", 0.8333, 1.0, 0.3682], ["N", 0.6667, 0.1667, 0.3682], ["N", 0.8333, 0.5, 0.3682], ["N", 0.0, 0.8333, 0.3682], ["N", 1.0, 0.3333, 0.3682], ["H", 0.3333, 1.0, 0.3462], ["H", 0.1667, 0.1667, 0.3462], ["H", 0.3333, 0.5, 0.3462], ["H", 0.5, 0.8333, 0.3462], ["H", 0.6667, 0.6667, 0.3462], ["H", 0.6667, 0.1667, 0.3462], ["H", 0.8333, 0.5, 0.3462], ["H", 0.0, 0.8333, 0.3462], ["H", 1.0, 0.3333, 0.3462], ["Ga", 0.9988, 0.504, 0.0008], ["Ga", 0.1654, 0.8325, 0.0012], ["Ga", 0.9981, 0.9989, 0.9963], ["Ga", 0.1618, 0.3308, 0.9993], ["Ga", 0.3299, 0.6635, 0.9985], ["Ga", 0.3302, 0.167, 0.0033], ["Ga", 0.4958, 0.496, 0.0025], ["Ga", 0.6639, 0.8273, 0.0012], ["Ga", 0.4964, 0.9962, 0.0024], ["Ga", 0.6674, 0.328, 0.0005], ["Ga", 0.8293, 0.6582, 0.9982], ["Ga", 0.8217, 0.1542, 0.9977], ["N", 0.1664, 0.6668, 0.0148], ["N", 0.33, 0.9991, 0.0152], ["N", 0.1603, 0.1642, 0.0141], ["N", 0.3281, 0.4965, 0.0141], ["N", 0.4975, 0.8285, 0.0138], ["N", 0.5021, 0.3315, 0.0145], ["N", 0.6656, 0.6619, 0.0141], ["N", 0.8312, 0.9961, 0.013], ["N", 0.6652, 0.1617, 0.0147], ["N", 0.8298, 0.4967, 0.0145], ["N", 0.9944, 0.8298, 0.0117], ["N", 0.9911, 0.3282, 0.0109], ["Ga", 0.1673, 0.6669, 0.0564], ["Ga", 0.3328, 0.9996, 0.057], ["Ga", 0.1647, 0.166, 0.056], ["Ga", 0.3321, 0.4999, 0.0561], ["Ga", 0.4994, 0.832, 0.0561], ["Ga", 0.5011, 0.3333, 0.0567], ["Ga", 0.6674, 0.6663, 0.0562], ["Ga", 0.8338, 0.0001, 0.0554], ["Ga", 0.6674, 0.1664, 0.0564], ["Ga", 0.833, 0.5001, 0.0562], ["Ga", 0.9988, 0.8332, 0.055], ["Ga", 0.9984, 0.3323, 0.055], ["N", 0.0, 0.5, 0.07], ["N", 0.1667, 0.8333, 0.07], ["N", 0.0, 0.0, 0.07], ["N", 0.1667, 0.3333, 0.07], ["N", 0.3333, 0.6667, 0.07], ["N", 0.3333, 0.1667, 0.07], ["N", 0.5, 0.5, 0.07], ["N", 0.6667, 0.8333, 0.07], ["N", 0.5, 0.0, 0.07], ["N", 0.6667, 0.3333, 0.07], ["N", 0.8333, 0.6667, 0.07], ["N", 0.8333, 0.1667, 0.07], ["Ga", 0.0, 0.5, 0.1123], ["Ga", 0.1667, 0.8333, 0.1123], ["Ga", 0.0, 0.0, 0.1123], ["Ga", 0.1667, 0.3333, 0.1123], ["Ga", 0.3333, 0.6667, 0.1123], ["Ga", 0.3333, 0.1667, 0.1123], ["Ga", 0.5, 0.5, 0.1123], ["Ga", 0.6667, 0.8333, 0.1123], ["Ga", 0.5, 0.0, 0.1123], ["Ga", 0.6667, 0.3333, 0.1123], ["Ga", 0.8333, 0.6667, 0.1123], ["Ga", 0.8333, 0.1667, 0.1123], ["N", 0.1667, 0.6667, 0.1262], ["N", 0.3333, 1.0, 0.1262], ["N", 0.1667, 0.1667, 0.1262], ["N", 0.3333, 0.5, 0.1262], ["N", 0.5, 0.8333, 0.1262], ["N", 0.5, 0.3333, 0.1262], ["N", 0.6667, 0.6667, 0.1262], ["N", 0.8333, 1.0, 0.1262], ["N", 0.6667, 0.1667, 0.1262], ["N", 0.8333, 0.5, 0.1262], ["N", 0.0, 0.8333, 0.1262], ["N", 1.0, 0.3333, 0.1262], ["Ga", 0.1667, 0.6667, 0.1685], ["Ga", 0.3333, 1.0, 0.1685], ["Ga", 0.1667, 0.1667, 0.1685], ["Ga", 0.3333, 0.5, 0.1685], ["Ga", 0.5, 0.8333, 0.1685], ["Ga", 0.5, 0.3333, 0.1685], ["Ga", 0.6667, 0.6667, 0.1685], ["Ga", 0.8333, 1.0, 0.1685], ["Ga", 0.6667, 0.1667, 0.1685], ["Ga", 0.8333, 0.5, 0.1685], ["Ga", 0.0, 0.8333, 0.1685], ["Ga", 1.0, 0.3333, 0.1685], ["N", 0.0, 0.5, 0.1823], ["N", 0.1667, 0.8333, 0.1823], ["N", 0.0, 0.0, 0.1823], ["N", 0.1667, 0.3333, 0.1823], ["N", 0.3333, 0.6667, 0.1823], ["N", 0.3333, 0.1667, 0.1823], ["N", 0.5, 0.5, 0.1823], ["N", 0.6667, 0.8333, 0.1823], ["N", 0.5, 0.0, 0.1823], ["N", 0.6667, 0.3333, 0.1823], ["N", 0.8333, 0.6667, 0.1823], ["N", 0.8333, 0.1667, 0.1823], ["Ga", 0.0, 0.5, 0.2246], ["Ga", 0.1667, 0.8333, 0.2246], ["Ga", 0.0, 0.0, 0.2246], ["Ga", 0.1667, 0.3333, 0.2246], ["Ga", 0.3333, 0.6667, 0.2246], ["Ga", 0.3333, 0.1667, 0.2246], ["Ga", 0.5, 0.5, 0.2246], ["Ga", 0.6667, 0.8333, 0.2246], ["Ga", 0.5, 0.0, 0.2246], ["Ga", 0.6667, 0.3333, 0.2246], ["Ga", 0.8333, 0.6667, 0.2246], ["Ga", 0.8333, 0.1667, 0.2246], ["N", 0.1667, 0.6667, 0.2385], ["N", 0.3333, 1.0, 0.2385], ["N", 0.1667, 0.1667, 0.2385], ["N", 0.3333, 0.5, 0.2385], ["N", 0.5, 0.8333, 0.2385], ["N", 0.5, 0.3333, 0.2385], ["N", 0.6667, 0.6667, 0.2385], ["N", 0.8333, 1.0, 0.2385], ["N", 0.6667, 0.1667, 0.2385], ["N", 0.8333, 0.5, 0.2385], ["N", 0.0, 0.8333, 0.2385], ["N", 1.0, 0.3333, 0.2385], ["H", 0.3333, 1.0, 0.2605], ["H", 0.1667, 0.1667, 0.2605], ["H", 0.3333, 0.5, 0.2605], ["H", 0.5, 0.8333, 0.2605], ["H", 0.6667, 0.6667, 0.2605], ["H", 0.6667, 0.1667, 0.2605], ["H", 0.8333, 0.5, 0.2605], ["H", 0.0, 0.8333, 0.2605], ["H", 1.0, 0.3333, 0.2605], ["Ga", 0.0077, 0.004, 0.9193], ["O", 0.3239, 0.2191, 0.7454], ["O", 0.0014, 0.7586, 0.8043], ["O", 0.1938, 0.8537, 0.961], ["O", 0.3442, 0.6943, 0.6449], ["Ga", 0.8289, 0.3262, 0.8219], ["O", 0.3153, 0.8915, 0.731], ["O", 0.6969, 0.1894, 0.7927], ["O", 0.5392, 0.7862, 0.859], ["O", 0.1343, 0.6193, 0.6948], ["Mg", 0.2141, 0.0721, 0.8348], ["Ga", 0.0769, 0.5149, 0.7285], ["Ga", 0.8185, 0.6381, 0.715], ["O", 0.4865, 0.9839, 0.8488], ["O", 0.8396, 0.4954, 0.8072], ["O", 0.8775, 0.2049, 0.6476], ["O", 0.248, 0.5897, 0.7513], ["O", 0.4675, 0.1129, 0.918], ["Ga", 0.6433, 0.6347, 0.9449], ["O", 0.4671, 0.4174, 0.7928], ["Ga", 0.1764, 0.686, 0.945], ["O", 0.6198, 0.6481, 0.9057], ["O", 0.7899, 0.6157, 0.8645], ["O", 0.5467, 0.8716, 0.911], ["O", 0.5289, 0.1299, 0.7033], ["O", 0.4988, 0.4775, 0.646], ["O", 0.7142, 0.4161, 0.9073], ["Ga", 0.3337, 0.0226, 0.9471], ["O", 0.0168, 0.0164, 0.6471], ["O", 0.5047, 0.5864, 0.7467], ["Ga", 0.1498, 0.1239, 0.7256], ["Mg", 0.8602, 0.3592, 0.6701], ["O", 0.6129, 0.8909, 0.8082], ["O", 0.4846, 0.4892, 0.962], ["Ga", 0.6165, 0.9854, 0.8757], ["O", 0.6765, 0.6636, 0.6959], ["Mg", 0.1668, 0.4501, 0.8224], ["O", 0.4778, 0.4889, 0.8579], ["O", 0.962, 0.8221, 0.9048], ["Mg", 0.9894, 0.2656, 0.935], ["O", 0.1473, 0.2932, 0.8492], ["Ga", 0.3516, 0.5229, 0.771], ["O", 0.8158, 0.9314, 0.9051], ["O", 0.5138, 0.8943, 0.7573], ["O", 0.9371, 0.3579, 0.8618], ["Ga", 0.9388, 0.601, 0.7742], ["Ga", 0.5116, 0.5509, 0.822], ["Mg", 0.2972, 0.3859, 0.8769], ["Ga", 0.2033, 0.5458, 0.6676], ["O", 0.3387, 0.1477, 0.6458], ["O", 0.3767, 0.1272, 0.8064], ["O", 0.8169, 0.6605, 0.6468], ["Ga", 0.9757, 0.2066, 0.8669], ["O", 0.3785, 0.1877, 0.8595], ["Ga", 0.4698, 0.689, 0.8936], ["O", 0.3835, 0.6094, 0.8098], ["O", 0.7085, 0.3184, 0.9616], ["Ga", 0.1505, 0.7582, 0.8265], ["O", 0.9436, 0.4051, 0.9169], ["O", 0.2041, 0.0207, 0.9126], ["Ga", 0.6764, 0.0166, 0.7779], ["O", 0.6235, 0.3514, 0.7487], ["Ga", 0.4416, 0.8028, 0.8261], ["O", 0.3488, 0.5307, 0.6904], ["Ga", 0.5103, 0.8457, 0.6596], ["Mg", 0.1098, 0.5377, 0.8834], ["O", 0.8565, 0.0154, 0.7889], ["Ga", 0.5033, 0.9653, 0.7219], ["Mg", 0.6125, 0.4815, 0.8832], ["O", 0.2918, 0.5462, 0.8937], ["O", 0.1446, 0.8368, 0.6459], ["O", 0.8672, 0.8595, 0.8439], ["O", 0.977, 0.7795, 0.6978], ["Ga", 0.5093, 0.6553, 0.7106], ["O", 0.9855, 0.0182, 0.9578], ["Ga", 0.8283, 0.6548, 0.8265], ["Ga", 0.6593, 0.4989, 0.6668], ["O", 0.5227, 0.832, 0.6991], ["O", 0.8875, 0.0397, 0.6937], ["O", 0.973, 0.3394, 0.7028], ["Ga", 0.5004, 0.1515, 0.8357], ["Mg", 0.9853, 0.9186, 0.7833], ["O", 0.9205, 0.4407, 0.7534], ["Ga", 0.7082, 0.9391, 0.9342], ["O", 0.1569, 0.7101, 0.9063], ["O", 0.3111, 0.6598, 0.9596], ["Ga", 0.4777, 0.2507, 0.7242], ["O", 0.0368, 0.1883, 0.7456], ["Ga", 0.8973, 0.1657, 0.7211], ["O", 0.6875, 0.6545, 0.8054], ["Ga", 0.3174, 0.2382, 0.7866], ["Mg", 0.0033, 0.6649, 0.668], ["Ga", 0.1328, 0.8597, 0.7244], ["O", 0.1252, 0.1019, 0.8006], ["O", 0.7969, 0.07, 0.8538], ["O", 0.661, 0.3208, 0.6477], ["O", 0.219, 0.355, 0.7862], ["Ga", 0.0129, 0.1786, 0.6672], ["O", 0.7875, 0.6114, 0.9582], ["Mg", 0.6281, 0.5267, 0.7686], ["Ga", 0.7884, 0.3245, 0.8862], ["O", 0.0958, 0.7035, 0.751], ["Ga", 0.2993, 0.7771, 0.762], ["O", 0.6627, 0.7989, 0.9611], ["O", 0.3303, 0.1777, 0.9632], ["O", 0.978, 0.3167, 0.8055], ["O", 0.5052, 0.0064, 0.647], ["Ga", 0.7435, 0.2893, 0.758], ["O", 0.1626, 0.8887, 0.8533], ["O", 0.3799, 0.3351, 0.9094], ["O", 0.0036, 0.564, 0.9628], ["O", 0.7091, 0.1433, 0.9022], ["O", 0.0194, 0.5125, 0.6462], ["Ga", 0.1692, 0.9993, 0.6624], ["O", 0.3043, 0.8124, 0.8018], ["O", 0.1741, 0.2277, 0.6902], ["Ga", 0.3261, 0.3341, 0.9466], ["O", 0.7329, 0.1266, 0.74], ["O", 0.0665, 0.9546, 0.7459], ["O", 0.4935, 0.0188, 0.9634], ["Ga", 0.7764, 0.9367, 0.8264], ["Ga", 0.8385, 0.4759, 0.9394], ["O", 0.1841, 0.37, 0.6473], ["O", 0.666, 0.8436, 0.6461], ["O", 0.4861, 0.3389, 0.6893], ["Ga", 0.1283, 0.8464, 0.8918], ["Ga", 0.369, 0.1715, 0.8975], ["O", 0.8174, 0.6445, 0.7538], ["O", 0.7873, 0.1161, 0.9555], ["Ga", 0.3418, 0.3728, 0.6733], ["O", 0.6797, 0.2835, 0.8487], ["O", 0.0422, 0.1812, 0.903], ["Ga", 0.8079, 0.7809, 0.8818], ["Mg", 0.8198, 0.8487, 0.6725], ["O", 0.8005, 0.4947, 0.6905], ["O", 0.1528, 0.6101, 0.8424], ["Ga", 0.6337, 0.1548, 0.9389], ["Ga", 0.5003, 0.1663, 0.6649], ["O", 0.1661, 0.3291, 0.959], ["Ga", 0.0306, 0.2011, 0.7865], ["O", 0.2201, 0.0244, 0.6996]]}, "structure_after_r2scan": {"lattice_angstrom": [[9.567, 5.524, 0.0], [-9.567, 5.524, 0.0], [0.0, 0.0, 46.244]], "sites_fractional": [["Ga", 0.004, 0.5023, 0.607], ["Ga", 0.1666, 0.8342, 0.6071], ["Ga", 0.0033, 0.0029, 0.6066], ["Ga", 0.1711, 0.3427, 0.6072], ["Ga", 0.3362, 0.6723, 0.6055], ["Ga", 0.3373, 0.1683, 0.6058], ["Ga", 0.5018, 0.5016, 0.607], ["Ga", 0.6704, 0.8359, 0.6068], ["Ga", 0.5025, 0.0037, 0.6066], ["Ga", 0.6689, 0.3337, 0.607], ["Ga", 0.8326, 0.6682, 0.6075], ["Ga", 0.8408, 0.1722, 0.6089], ["N", 0.1684, 0.6699, 0.5926], ["N", 0.3346, 0.0001, 0.5927], ["N", 0.1709, 0.1728, 0.5939], ["N", 0.3378, 0.5054, 0.5929], ["N", 0.5043, 0.8384, 0.5929], ["N", 0.5031, 0.3344, 0.5928], ["N", 0.6668, 0.6681, 0.5929], ["N", 0.8374, 0.0043, 0.5937], ["N", 0.6719, 0.1686, 0.5937], ["N", 0.835, 0.5011, 0.5937], ["N", 0.9996, 0.8351, 0.5929], ["N", 0.0042, 0.3371, 0.5926], ["Ga", 0.1664, 0.667, 0.5507], ["Ga", 0.3333, 0.9994, 0.5506], ["Ga", 0.1671, 0.1678, 0.551], ["Ga", 0.3339, 0.5004, 0.5507], ["Ga", 0.5009, 0.8342, 0.5506], ["Ga", 0.5008, 0.3337, 0.5507], ["Ga", 0.6668, 0.6668, 0.5509], ["Ga", 0.8339, 0.0011, 0.5512], ["Ga", 0.668, 0.1671, 0.5512], ["Ga", 0.8337, 0.5003, 0.5512], ["Ga", 0.9995, 0.8332, 0.5509], ["Ga", 0.0004, 0.3337, 0.5509], ["N", 0.0, 0.5, 0.5367], ["N", 0.1667, 0.8333, 0.5367], ["N", 0.0, 0.0, 0.5367], ["N", 0.1667, 0.3333, 0.5367], ["N", 0.3333, 0.6667, 0.5367], ["N", 0.3333, 0.1667, 0.5367], ["N", 0.5, 0.5, 0.5367], ["N", 0.6667, 0.8333, 0.5367], ["N", 0.5, 0.0, 0.5367], ["N", 0.6667, 0.3333, 0.5367], ["N", 0.8333, 0.6667, 0.5367], ["N", 0.8333, 0.1667, 0.5367], ["Ga", 0.0, 0.5, 0.4944], ["Ga", 0.1667, 0.8333, 0.4944], ["Ga", 0.0, 0.0, 0.4944], ["Ga", 0.1667, 0.3333, 0.4944], ["Ga", 0.3333, 0.6667, 0.4944], ["Ga", 0.3333, 0.1667, 0.4944], ["Ga", 0.5, 0.5, 0.4944], ["Ga", 0.6667, 0.8333, 0.4944], ["Ga", 0.5, 0.0, 0.4944], ["Ga", 0.6667, 0.3333, 0.4944], ["Ga", 0.8333, 0.6667, 0.4944], ["Ga", 0.8333, 0.1667, 0.4944], ["N", 0.1667, 0.6667, 0.4806], ["N", 0.3333, 1.0, 0.4806], ["N", 0.1667, 0.1667, 0.4806], ["N", 0.3333, 0.5, 0.4806], ["N", 0.5, 0.8333, 0.4806], ["N", 0.5, 0.3333, 0.4806], ["N", 0.6667, 0.6667, 0.4806], ["N", 0.8333, 1.0, 0.4806], ["N", 0.6667, 0.1667, 0.4806], ["N", 0.8333, 0.5, 0.4806], ["N", 0.0, 0.8333, 0.4806], ["N", 1.0, 0.3333, 0.4806], ["Ga", 0.1667, 0.6667, 0.4382], ["Ga", 0.3333, 1.0, 0.4382], ["Ga", 0.1667, 0.1667, 0.4382], ["Ga", 0.3333, 0.5, 0.4382], ["Ga", 0.5, 0.8333, 0.4382], ["Ga", 0.5, 0.3333, 0.4382], ["Ga", 0.6667, 0.6667, 0.4382], ["Ga", 0.8333, 1.0, 0.4382], ["Ga", 0.6667, 0.1667, 0.4382], ["Ga", 0.8333, 0.5, 0.4382], ["Ga", 0.0, 0.8333, 0.4382], ["Ga", 1.0, 0.3333, 0.4382], ["N", 0.0, 0.5, 0.4244], ["N", 0.1667, 0.8333, 0.4244], ["N", 0.0, 0.0, 0.4244], ["N", 0.1667, 0.3333, 0.4244], ["N", 0.3333, 0.6667, 0.4244], ["N", 0.3333, 0.1667, 0.4244], ["N", 0.5, 0.5, 0.4244], ["N", 0.6667, 0.8333, 0.4244], ["N", 0.5, 0.0, 0.4244], ["N", 0.6667, 0.3333, 0.4244], ["N", 0.8333, 0.6667, 0.4244], ["N", 0.8333, 0.1667, 0.4244], ["Ga", 0.0, 0.5, 0.3821], ["Ga", 0.1667, 0.8333, 0.3821], ["Ga", 0.0, 0.0, 0.3821], ["Ga", 0.1667, 0.3333, 0.3821], ["Ga", 0.3333, 0.6667, 0.3821], ["Ga", 0.3333, 0.1667, 0.3821], ["Ga", 0.5, 0.5, 0.3821], ["Ga", 0.6667, 0.8333, 0.3821], ["Ga", 0.5, 0.0, 0.3821], ["Ga", 0.6667, 0.3333, 0.3821], ["Ga", 0.8333, 0.6667, 0.3821], ["Ga", 0.8333, 0.1667, 0.3821], ["N", 0.1667, 0.6667, 0.3682], ["N", 0.3333, 1.0, 0.3682], ["N", 0.1667, 0.1667, 0.3682], ["N", 0.3333, 0.5, 0.3682], ["N", 0.5, 0.8333, 0.3682], ["N", 0.5, 0.3333, 0.3682], ["N", 0.6667, 0.6667, 0.3682], ["N", 0.8333, 1.0, 0.3682], ["N", 0.6667, 0.1667, 0.3682], ["N", 0.8333, 0.5, 0.3682], ["N", 0.0, 0.8333, 0.3682], ["N", 1.0, 0.3333, 0.3682], ["H", 0.3333, 1.0, 0.3462], ["H", 0.1667, 0.1667, 0.3462], ["H", 0.3333, 0.5, 0.3462], ["H", 0.5, 0.8333, 0.3462], ["H", 0.6667, 0.6667, 0.3462], ["H", 0.6667, 0.1667, 0.3462], ["H", 0.8333, 0.5, 0.3462], ["H", 0.0, 0.8333, 0.3462], ["H", 1.0, 0.3333, 0.3462], ["Ga", 0.9996, 0.5047, 0.0006], ["Ga", 0.1661, 0.8329, 0.0008], ["Ga", 0.9985, 0.9995, 0.9962], ["Ga", 0.1631, 0.3312, 0.999], ["Ga", 0.3306, 0.6641, 0.9984], ["Ga", 0.3309, 0.1672, 0.0028], ["Ga", 0.4967, 0.4964, 0.0021], ["Ga", 0.6649, 0.8279, 0.0008], ["Ga", 0.4973, 0.9974, 0.0021], ["Ga", 0.6685, 0.3287, 0.0002], ["Ga", 0.8299, 0.6587, 0.998], ["Ga", 0.8223, 0.1546, 0.9975], ["N", 0.1671, 0.6675, 0.0147], ["N", 0.3306, 0.9996, 0.015], ["N", 0.1614, 0.1645, 0.0139], ["N", 0.3293, 0.4971, 0.0139], ["N", 0.4985, 0.8296, 0.0135], ["N", 0.5027, 0.3318, 0.0142], ["N", 0.6661, 0.6623, 0.0139], ["N", 0.8317, 0.9966, 0.0129], ["N", 0.6661, 0.1626, 0.0146], ["N", 0.8306, 0.4972, 0.0144], ["N", 0.9953, 0.8303, 0.0116], ["N", 0.9924, 0.3289, 0.0108], ["Ga", 0.1673, 0.667, 0.0562], ["Ga", 0.3329, 0.9997, 0.0568], ["Ga", 0.1647, 0.166, 0.0558], ["Ga", 0.3321, 0.4999, 0.0559], ["Ga", 0.4994, 0.8321, 0.0558], ["Ga", 0.5012, 0.3333, 0.0564], ["Ga", 0.6675, 0.6663, 0.0561], ["Ga", 0.8338, 0.0002, 0.0553], ["Ga", 0.6675, 0.1665, 0.0563], ["Ga", 0.8329, 0.5002, 0.0561], ["Ga", 0.9987, 0.8332, 0.0549], ["Ga", 0.9984, 0.3322, 0.0549], ["N", 0.0, 0.5, 0.07], ["N", 0.1667, 0.8333, 0.07], ["N", 0.0, 0.0, 0.07], ["N", 0.1667, 0.3333, 0.07], ["N", 0.3333, 0.6667, 0.07], ["N", 0.3333, 0.1667, 0.07], ["N", 0.5, 0.5, 0.07], ["N", 0.6667, 0.8333, 0.07], ["N", 0.5, 0.0, 0.07], ["N", 0.6667, 0.3333, 0.07], ["N", 0.8333, 0.6667, 0.07], ["N", 0.8333, 0.1667, 0.07], ["Ga", 0.0, 0.5, 0.1123], ["Ga", 0.1667, 0.8333, 0.1123], ["Ga", 0.0, 0.0, 0.1123], ["Ga", 0.1667, 0.3333, 0.1123], ["Ga", 0.3333, 0.6667, 0.1123], ["Ga", 0.3333, 0.1667, 0.1123], ["Ga", 0.5, 0.5, 0.1123], ["Ga", 0.6667, 0.8333, 0.1123], ["Ga", 0.5, 0.0, 0.1123], ["Ga", 0.6667, 0.3333, 0.1123], ["Ga", 0.8333, 0.6667, 0.1123], ["Ga", 0.8333, 0.1667, 0.1123], ["N", 0.1667, 0.6667, 0.1262], ["N", 0.3333, 1.0, 0.1262], ["N", 0.1667, 0.1667, 0.1262], ["N", 0.3333, 0.5, 0.1262], ["N", 0.5, 0.8333, 0.1262], ["N", 0.5, 0.3333, 0.1262], ["N", 0.6667, 0.6667, 0.1262], ["N", 0.8333, 1.0, 0.1262], ["N", 0.6667, 0.1667, 0.1262], ["N", 0.8333, 0.5, 0.1262], ["N", 0.0, 0.8333, 0.1262], ["N", 1.0, 0.3333, 0.1262], ["Ga", 0.1667, 0.6667, 0.1685], ["Ga", 0.3333, 1.0, 0.1685], ["Ga", 0.1667, 0.1667, 0.1685], ["Ga", 0.3333, 0.5, 0.1685], ["Ga", 0.5, 0.8333, 0.1685], ["Ga", 0.5, 0.3333, 0.1685], ["Ga", 0.6667, 0.6667, 0.1685], ["Ga", 0.8333, 1.0, 0.1685], ["Ga", 0.6667, 0.1667, 0.1685], ["Ga", 0.8333, 0.5, 0.1685], ["Ga", 0.0, 0.8333, 0.1685], ["Ga", 1.0, 0.3333, 0.1685], ["N", 0.0, 0.5, 0.1823], ["N", 0.1667, 0.8333, 0.1823], ["N", 0.0, 0.0, 0.1823], ["N", 0.1667, 0.3333, 0.1823], ["N", 0.3333, 0.6667, 0.1823], ["N", 0.3333, 0.1667, 0.1823], ["N", 0.5, 0.5, 0.1823], ["N", 0.6667, 0.8333, 0.1823], ["N", 0.5, 0.0, 0.1823], ["N", 0.6667, 0.3333, 0.1823], ["N", 0.8333, 0.6667, 0.1823], ["N", 0.8333, 0.1667, 0.1823], ["Ga", 0.0, 0.5, 0.2246], ["Ga", 0.1667, 0.8333, 0.2246], ["Ga", 0.0, 0.0, 0.2246], ["Ga", 0.1667, 0.3333, 0.2246], ["Ga", 0.3333, 0.6667, 0.2246], ["Ga", 0.3333, 0.1667, 0.2246], ["Ga", 0.5, 0.5, 0.2246], ["Ga", 0.6667, 0.8333, 0.2246], ["Ga", 0.5, 0.0, 0.2246], ["Ga", 0.6667, 0.3333, 0.2246], ["Ga", 0.8333, 0.6667, 0.2246], ["Ga", 0.8333, 0.1667, 0.2246], ["N", 0.1667, 0.6667, 0.2385], ["N", 0.3333, 1.0, 0.2385], ["N", 0.1667, 0.1667, 0.2385], ["N", 0.3333, 0.5, 0.2385], ["N", 0.5, 0.8333, 0.2385], ["N", 0.5, 0.3333, 0.2385], ["N", 0.6667, 0.6667, 0.2385], ["N", 0.8333, 1.0, 0.2385], ["N", 0.6667, 0.1667, 0.2385], ["N", 0.8333, 0.5, 0.2385], ["N", 0.0, 0.8333, 0.2385], ["N", 1.0, 0.3333, 0.2385], ["H", 0.3333, 1.0, 0.2605], ["H", 0.1667, 0.1667, 0.2605], ["H", 0.3333, 0.5, 0.2605], ["H", 0.5, 0.8333, 0.2605], ["H", 0.6667, 0.6667, 0.2605], ["H", 0.6667, 0.1667, 0.2605], ["H", 0.8333, 0.5, 0.2605], ["H", 0.0, 0.8333, 0.2605], ["H", 1.0, 0.3333, 0.2605], ["Ga", 0.0068, 0.0026, 0.9191], ["O", 0.3246, 0.2201, 0.7456], ["O", 0.0021, 0.7594, 0.8044], ["O", 0.1968, 0.8538, 0.9607], ["O", 0.3442, 0.694, 0.6455], ["Ga", 0.8287, 0.3259, 0.8221], ["O", 0.3156, 0.8922, 0.7314], ["O", 0.6969, 0.1885, 0.793], ["O", 0.5404, 0.786, 0.859], ["O", 0.1339, 0.6191, 0.6953], ["Mg", 0.2144, 0.0699, 0.8343], ["Ga", 0.0769, 0.5151, 0.729], ["Ga", 0.8186, 0.6379, 0.7156], ["O", 0.4858, 0.983, 0.849], ["O", 0.8398, 0.4954, 0.8076], ["O", 0.8769, 0.2041, 0.648], ["O", 0.2486, 0.5894, 0.7516], ["O", 0.4686, 0.1153, 0.9175], ["Ga", 0.6438, 0.6352, 0.9445], ["O", 0.468, 0.4163, 0.7932], ["Ga", 0.1769, 0.6853, 0.9446], ["O", 0.6202, 0.6478, 0.9055], ["O", 0.7913, 0.6147, 0.8647], ["O", 0.5459, 0.8717, 0.911], ["O", 0.5285, 0.1287, 0.7038], ["O", 0.4982, 0.4771, 0.6465], ["O", 0.7144, 0.4163, 0.9073], ["Ga", 0.3342, 0.0231, 0.9462], ["O", 0.0168, 0.0164, 0.6476], ["O", 0.5053, 0.586, 0.7471], ["Ga", 0.1503, 0.124, 0.7261], ["Mg", 0.8598, 0.3585, 0.6708], ["O", 0.6138, 0.8901, 0.8083], ["O", 0.485, 0.4895, 0.9617], ["Ga", 0.6167, 0.985, 0.8755], ["O", 0.6762, 0.6627, 0.6964], ["Mg", 0.1671, 0.4496, 0.8222], ["O", 0.4785, 0.49, 0.858], ["O", 0.9614, 0.8203, 0.9048], ["Mg", 0.9898, 0.2658, 0.9347], ["O", 0.1478, 0.2938, 0.8492], ["Ga", 0.3521, 0.5228, 0.7713], ["O", 0.8155, 0.9301, 0.905], ["O", 0.5136, 0.893, 0.7577], ["O", 0.938, 0.3581, 0.8618], ["Ga", 0.9384, 0.6012, 0.7745], ["Ga", 0.512, 0.5508, 0.8221], ["Mg", 0.298, 0.3874, 0.8767], ["Ga", 0.2032, 0.5459, 0.6683], ["O", 0.3384, 0.1468, 0.6463], ["O", 0.3777, 0.1259, 0.806], ["O", 0.8157, 0.6594, 0.6471], ["Ga", 0.9763, 0.2065, 0.8668], ["O", 0.3788, 0.1861, 0.8589], ["Ga", 0.4706, 0.6894, 0.8935], ["O", 0.384, 0.6095, 0.81], ["O", 0.7099, 0.3196, 0.9613], ["Ga", 0.1502, 0.7569, 0.8264], ["O", 0.9436, 0.4052, 0.9169], ["O", 0.2034, 0.0207, 0.9122], ["Ga", 0.6768, 0.0158, 0.7781], ["O", 0.6235, 0.3507, 0.7491], ["Ga", 0.4429, 0.8029, 0.8262], ["O", 0.3487, 0.5304, 0.6909], ["Ga", 0.5101, 0.8453, 0.6603], ["Mg", 0.111, 0.5376, 0.8834], ["O", 0.8574, 0.0167, 0.789], ["Ga", 0.503, 0.9642, 0.7224], ["Mg", 0.6131, 0.4814, 0.8829], ["O", 0.2926, 0.5465, 0.8942], ["O", 0.1438, 0.8365, 0.6464], ["O", 0.8686, 0.8604, 0.8442], ["O", 0.9772, 0.7793, 0.6984], ["Ga", 0.5093, 0.6545, 0.7111], ["O", 0.9862, 0.0178, 0.9577], ["Ga", 0.8296, 0.6557, 0.8267], ["Ga", 0.6585, 0.4985, 0.6674], ["O", 0.523, 0.8311, 0.6996], ["O", 0.8863, 0.0391, 0.6943], ["O", 0.9736, 0.3392, 0.7032], ["Ga", 0.5008, 0.1498, 0.8353], ["Mg", 0.9843, 0.9186, 0.7835], ["O", 0.9207, 0.4408, 0.7538], ["Ga", 0.7082, 0.9394, 0.9338], ["O", 0.1578, 0.7104, 0.9061], ["O", 0.3115, 0.6598, 0.9596], ["Ga", 0.4779, 0.25, 0.7247], ["O", 0.0373, 0.1881, 0.7459], ["Ga", 0.8978, 0.1659, 0.7216], ["O", 0.6881, 0.6547, 0.8057], ["Ga", 0.3179, 0.2378, 0.7867], ["Mg", 0.0028, 0.6645, 0.6686], ["Ga", 0.1331, 0.8599, 0.7249], ["O", 0.1256, 0.1013, 0.8005], ["O", 0.7973, 0.0697, 0.8539], ["O", 0.6601, 0.3204, 0.648], ["O", 0.2196, 0.3549, 0.7863], ["Ga", 0.012, 0.178, 0.6679], ["O", 0.787, 0.6113, 0.9582], ["Mg", 0.6287, 0.5265, 0.769], ["Ga", 0.7886, 0.3249, 0.886], ["O", 0.0956, 0.7035, 0.7515], ["Ga", 0.2992, 0.7766, 0.7622], ["O", 0.6639, 0.7996, 0.9609], ["O", 0.3304, 0.1775, 0.9628], ["O", 0.9778, 0.3164, 0.8058], ["O", 0.5049, 0.0058, 0.6476], ["Ga", 0.7441, 0.2893, 0.7584], ["O", 0.1621, 0.887, 0.8532], ["O", 0.3806, 0.335, 0.9089], ["O", 0.0045, 0.5639, 0.9627], ["O", 0.709, 0.1439, 0.902], ["O", 0.0188, 0.5121, 0.6467], ["Ga", 0.1689, 0.9989, 0.6631], ["O", 0.3046, 0.8112, 0.802], ["O", 0.1736, 0.2275, 0.6907], ["Ga", 0.3271, 0.3341, 0.946], ["O", 0.7332, 0.1268, 0.7403], ["O", 0.0665, 0.9547, 0.7463], ["O", 0.494, 0.0215, 0.9632], ["Ga", 0.7776, 0.9371, 0.8264], ["Ga", 0.8395, 0.4773, 0.9391], ["O", 0.1839, 0.3702, 0.6477], ["O", 0.6659, 0.8435, 0.6466], ["O", 0.4857, 0.3387, 0.6899], ["Ga", 0.1276, 0.8456, 0.8916], ["Ga", 0.3683, 0.171, 0.8968], ["O", 0.8174, 0.645, 0.7543], ["O", 0.7863, 0.1159, 0.9554], ["Ga", 0.3413, 0.3724, 0.6739], ["O", 0.6788, 0.2828, 0.8487], ["O", 0.0422, 0.1805, 0.903], ["Ga", 0.8082, 0.7798, 0.8817], ["Mg", 0.8193, 0.8481, 0.6733], ["O", 0.8003, 0.4947, 0.6909], ["O", 0.1516, 0.6086, 0.8424], ["Ga", 0.6338, 0.1564, 0.9384], ["Ga", 0.5, 0.166, 0.6656], ["O", 0.1672, 0.3289, 0.9588], ["Ga", 0.0316, 0.2015, 0.7868], ["O", 0.2207, 0.0244, 0.7001]]}, "definitions": "The barrier for holes is the channel's valence edge less the insulator's, and that for electrons is the insulator's conduction edge less the channel's. By our own rule, the glass's valence edge passes over one filled level for every 20 anions, which in oxides usually puts it 0.2 to 0.7 eV under the highest, and with nitrogen can put it further. Its conduction edge passes over up to as many empty levels that are spread over fewer than ten atoms.", "run_times": ["r²SCAN and HSE06 on the channel's crystal (4 atoms): 11 s on 16 vCPUs (Intel Xeon).", "melt, quench and vibrations of the glass with PET-MAD, 6 runs (120 atoms): 1,311 to 3,586 s each on 4 vCPUs (AMD EPYC, Intel Xeon).", "r²SCAN relaxation of the glass in the DFT code, 6 runs (120 atoms): 123 to 498 s each on 16 vCPUs (AMD EPYC, Intel Xeon).", "levels of the glass in the DFT code, once with HSE06 and twice with dielectric-dependent PBE0, 6 runs (120 atoms): 364 to 600 s each on 16 vCPUs (AMD EPYC).", "melt and quench of the insulator on the channel with PET-MAD, 10 runs (309 atoms): 1,534 to 2,349 s each on 16 vCPUs (AMD EPYC).", "r²SCAN relaxation of the stack in the DFT code, 10 runs (399 atoms): 363 to 916 s each on 16 vCPUs (Intel Xeon)."]}